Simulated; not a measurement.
{"formula": "V2MoMnB4", "space_group": "Pmm2", "property": "relaxed structure and formation energy", "method": {"name": "r²SCAN", "program": "dft", "known_error": "On magnetic metals in our tests, it missed measured formation enthalpies by 0.08 eV per atom and volumes by 2% on average. Its competing phases and elements may have used any of our builds. Put on one zero, their energies agreed within 0.13 meV per atom in nine of ten, but about one magnetic run in fifty ended in another state."}, "notes": ["A learned potential took the relaxation's first steps, and DFT finished it. No distortion of lower symmetry was looked for, except any that an order of spins or orbitals brings, so the crystal may be unstable against one.", "The hull is built from a list of measured and predicted phases of these elements, in the same method. Most of those were relaxed by a learned potential and then loosely by DFT, which in a few left the potential's cell as it was.", "In our tests the cohesive energies of 22 transition metals missed by 0.4 eV per atom on average, and a compound carries its elements' errors in proportion.", "The states at the Fermi level are averaged over about 0.1 eV.", "A label such as V1 counts that element's sites, in the structure's order.", "Our list of phases has no other structure of this formula, so none was compared.", "r²SCAN can give a metal moments that are too large, or that the real one lacks, and can choose the wrong order."], "values": {"formation_energy_eV_per_atom": -0.694, "energy_above_hull_meV_per_atom": 22, "cohesive_energy_eV_per_atom": 6.06, "band_gap_eV": 0.0, "states_at_fermi_level_per_eV_per_atom": 0.33, "unenhanced_sommerfeld_coefficient_mJ_per_K2_per_mol_of_atoms": 0.77, "density_g_per_cm3": 6.64, "volume_Å3_per_atom": 9.25, "magnetic_order": "antiferromagnetic", "kind_of_order_is_decided_in_this_method": true, "net_moment_μB_per_formula_unit": 0.0, "dimensions_of_bonding": 3, "is_polar": true, "nearest_neighbours_Å": {"B–B": 1.8, "Mn–B": 2.22, "V–B": 2.23, "Mo–B": 2.28}, "neighbours": {"V1": "7 B (4 at 2.23, 2 at 2.25 and 1 at 2.27 Å), 4 Mn at 2.72 Å, 2 Mo at 2.84 Å and 4 V (2 at 2.99 and 2 at 3.07 Å)", "V2": "7 B (4 at 2.25, 2 at 2.27 and 1 at 2.48 Å), 2 Mn at 2.72 Å, 4 Mo at 2.74 Å and 4 V (2 at 2.99 and 2 at 3.07 Å)", "Mo": "7 B (4 at 2.28, 2 at 2.36 and 1 at 2.38 Å), 6 V (4 at 2.74 and 2 at 2.84 Å) and 4 Mo (2 at 2.99 and 2 at 3.07 Å)", "Mn": "7 B (2 at 2.22, 4 at 2.23 and 1 at 2.29 Å), 6 V at 2.72 Å and 4 Mn (2 at 2.99 and 2 at 3.07 Å)", "B1": "2 B at 1.80 Å (113° apart), 4 Mn at 2.23 Å and 3 V at 2.27 Å", "B2": "2 B at 1.81 Å (111° apart), 3 V (2 at 2.25 and 1 at 2.48 Å) and 4 Mo at 2.28 Å", "B3": "2 B at 1.80 Å (113° apart), 2 Mn at 2.22 Å, 4 V at 2.25 Å and 1 Mo at 2.38 Å", "B4": "2 B at 1.81 Å (111° apart), 4 V at 2.23 Å, 1 Mn at 2.29 Å and 2 Mo at 2.36 Å"}, "lowest_mixture_of_other_formulas": [{"formula": "V3MoB4", "space_group": "Pmm2", "share_of_atoms": 0.333, "formation_energy_eV_per_atom": -0.828, "structure_is_by_analogy": true}, {"formula": "VMn2B4", "space_group": "Immm", "share_of_atoms": 0.292, "formation_energy_eV_per_atom": -0.628, "structure_is_by_analogy": true}, {"formula": "Mo2MnB2", "space_group": "P4/mbm", "share_of_atoms": 0.208, "formation_energy_eV_per_atom": -0.499, "structure_is_from": "the Materials Project"}, {"formula": "VB", "space_group": "Cmcm", "share_of_atoms": 0.167, "formation_energy_eV_per_atom": -0.917, "structure_is_from": "the Materials Project"}], "energy_above_that_mixture_meV_per_atom": 22}, "structure": {"cell": {"a": 2.989, "b": 3.071, "c": 8.058}, "sites": [["V", "1a", 0, 0, 0], ["V", "1b", 0, 0.5, 0.4888], ["Mo", "1c", 0.5, 0, 0.7009], ["Mn", "1d", 0.5, 0.5, 0.2069], ["B", "1a", 0, 0, 0.2817], ["B", "1b", 0, 0.5, 0.7965], ["B", "1c", 0.5, 0, 0.4056], ["B", "1d", 0.5, 0.5, 0.9232]], "relaxed_in": "r²SCAN", "before_relaxation": {"source": "a calculated one, made by putting other elements into a structure from the Materials Project or the Crystallography Open Database and relaxing it with the learned potential PET-OMat", "space_group": "Pmm2", "cell": {"a": 2.989, "b": 3.063, "c": 8.071}, "sites": [["V", "1a", 0, 0, 0], ["V", "1b", 0, 0.5, 0.4854], ["Mo", "1c", 0.5, 0, 0.699], ["Mn", "1d", 0.5, 0.5, 0.2058], ["B", "1a", 0, 0, 0.2774], ["B", "1b", 0, 0.5, 0.7954], ["B", "1c", 0.5, 0, 0.4004], ["B", "1d", 0.5, 0.5, 0.9222]]}}, "notes_on_the_results": {"notes": ["The formation energy is relative to bcc V, bcc Mo, antiferromagnetic δ-Mn (lower in r²SCAN than its usual form) and α-rhombohedral B."]}, "run_times": {"relaxation_and_ground_state": ["The learned potential PET-OMat, first guess at the structure, which DFT may not use (8 atoms): 8 s on 4 vCPUs (AMD EPYC).", "r²SCAN single point, 6 runs (8 atoms): from 12 s (616 k-points, light settings) to 23 s (640 k-points, spin-polarised, light settings) on 4 vCPUs (AMD EPYC), summing to 1.7 min.", "r²SCAN single point, 16 runs (spin-polarised): from 8 s (16 atoms, 252 k-points, light settings) to 38 s (32 atoms, 154 k-points, light settings) on 16 vCPUs, summing to 4.3 min.", "r²SCAN relaxation, 4 runs (spin-polarised): from 14 s (8 atoms, 486 k-points, 6 steps) to 28 s (16 atoms, 264 k-points, 6 steps) on 16 vCPUs (AMD EPYC), summing to 77 s.", "r²SCAN single point, 3 runs (8 atoms, spin-polarised, light settings): from 59 s (504 k-points) to 80 s (560 k-points) on 4 vCPUs (AMD EPYC), summing to 3.4 min.", "r²SCAN single point with band energies (16 atoms, 576 k-points, bands at 276 k-points, spin-polarised): 42 s on 16 vCPUs (AMD EPYC).", "Together these used 2.0 vCPU-hours."]}}